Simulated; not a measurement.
{"formula": "MnCuAl", "space_group": "P4/nmm", "property": "magnetocrystalline anisotropy and orbital moments", "method": {"name": "r²SCAN with spin–orbit coupling, in the projected form, by second variation, summed by tetrahedra", "program": "dft", "known_error": "On 20 ferromagnetic metals in our tests, given their measured structures and orders, it had the measured easy direction for 16 and the anisotropy constant within a factor of two for 10, but another order can reverse its sign. r²SCAN has no unique form for spins that can tilt. On 60 random magnets with small cells, in the DFT code but with smearing, older PAW data and coarser k-meshes, the spin–orbit part in its multicollinear form, which we trust less, differed from the projected form's by a median of 21%, and had the other sign for 6. In the projected form, second variation came within 10% of self-consistent runs for 56 of the 58 of those that had both."}, "notes": ["In the calculated order, spins are opposed in all of the Mn–Mn pairs at 2.59 Å and in none at 2.93 Å. The real crystal's pattern can be another.", "The anisotropy is for 0 K, and includes the dipolar energy. We haven't tested the orbital moments against measurements.", "The remaining notes are on the crystal's structure and ground state.", "r²SCAN can give a metal moments that are too large, or that the real one lacks, and can choose the wrong order.", "r²SCAN's large moments on Mn made several metals' volumes over 5% too large in our tests."], "values": {"anisotropy_constant_MJ_per_m3": -0.18, "anisotropy_energy_meV_per_magnetic_atom": -0.044, "easy_plane_at_right_angles_to": "c", "direction_is_clear_of_the_k_point_error": true, "orbital_moments_μB": {"spins along c": {"Mn": 0.016}, "spins along a": {"Mn": 0.011}}}, "structure": {"origin_choice": 2, "cell": {"a": 2.927, "c": 9.182}, "sites": [["Mn", "2c", 0.25, 0.25, 0.0846], ["Cu", "2c", 0.25, 0.25, 0.4246], ["Al", "2c", 0.25, 0.25, 0.735]], "relaxed_in": "r²SCAN", "starting_structure": "a calculated one from the Alexandria database"}, "ground_state": {"method": "r²SCAN", "program": "dft", "energy_above_hull_meV_per_atom": 68, "magnetic_order": "antiferromagnetic"}, "notes_on_the_results": {"notes": ["Spin–orbit coupling is added to the collinear state by second variation. In r²SCAN the spin moments within atomic spheres are Mn ±3.31, Al ±0.06 μB.", "The spins lie in the plane at right angles to c. Along c they cost 0.044 meV per magnetic atom more, so K = −0.181 MJ/m³, to within about 0.010 from the k-points and how they are summed.", "In meV per magnetic atom, the energy along a less that along c is made of +0.041 from spin–orbit coupling in second variation with smearing, +0.005 from removing the smearing and −0.091 from the dipolar fields between the atoms (without a sample's shape). Half the change in each element's spin–orbit energy is Mn +0.046, Cu −0.006, Al +0.002. That splits what two elements cause together equally between them, and would add up to the first part if second order were exact.", "Orbital moments are means over a site's atoms, projected on orthogonalised (Löwdin) atomic orbitals, in second variation, and positive where parallel to the atom's spin.", "The dipolar part is summed over the spin density of the run without spin–orbit coupling. It leaves out each atom's field on itself, taking an atom to be all the points that lie nearest to it. With touching spheres as the atoms, it would be −0.089 meV per magnetic atom, in place of −0.091.", "In its projected form, r²SCAN sees the spin density only along the direction that is being tested, so a tilt of the spins away from that direction has no exchange field.", "The finest k-mesh has 1,936 points. The directions' energies are summed on it by tetrahedra, which have no smearing but converge more slowly with the k-mesh. The density, the spin and orbital moments and the elements' shares have a Gaussian smearing of 0.1 eV. The PAW data and the cutoff, of 528 eV, are the defaults of the DFT code."]}, "run_times": {"this_property": ["r²SCAN single point (12 atoms, 242 k-points, spin-polarised): 48 s on 4 vCPUs (Intel Xeon).", "NumPy and SciPy, dipolar sum over the spin density: 10 s on 4 vCPUs (Intel Xeon).", "r²SCAN single point with force-theorem magnetic anisotropy, continued from the converged state, 2 runs (12 atoms, 242 k-points, spin-polarised): 2.4 min and 7.5 min (1,936-point k-mesh for the non-self-consistent bands) on 4 vCPUs (Intel Xeon).", "Together these used 43 vCPU-minutes."]}}